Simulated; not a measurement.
{"formula": "Ag2CdGeTe3Se", "space_group": "Cm", "property": "surface energy and band edges", "of": {"face": "(1 1 -1)", "terminations": ["Ag, with Te at 0.42 Å beneath it as cut", "Te, with Ge at 0.59 Å beneath it as cut"]}, "method": {"name": "r²SCAN+rVV10 on a slab", "program": "dft"}, "notes": ["The cut breaks 4.6 Ag–Te (2.76 to 2.78 Å), 2.3 Cd–Te (2.85 Å) and 2.3 Ge–Te (2.60 Å) bonds per nm², for the two new faces together.", "The slab's two sides differ, so its energy and stress are their means, and any pair of numbers is in the order of the terminations.", "The slab is bare and stoichiometric. A learned potential (PET-OMat) chose its cut and starting positions, from which r²SCAN+rVV10 relaxed it, with its middle held.", "The values leave out spin–orbit coupling.", "The remaining notes are on the crystal's structure and ground state.", "The ground state's two gaps alone don't show whether spin–orbit coupling has inverted the bands.", "r²SCAN+rVV10 puts Cu's and Ag's filled d levels too high, so such a compound's gap is typically 0.6 to 1.1 eV too narrow, and can close.", "With spin–orbit coupling a gap in r²SCAN+rVV10 is usually too narrow, unless the bands are inverted, so it needn't be nearer the real one than the gap without."], "caution": "Some of these results are doubtful; see the notes after them.", "structure": {"cell": {"a": 8.714, "b": 8.848, "c": 7.561, "beta": 124.39}, "sites": [["Ag", "4b", 0, 0.2339, 0], ["Cd", "2a", 0.5094, 0, 0.4776], ["Ge", "2a", 0.0196, 0, 0.4802], ["Te", "2a", 0.6554, 0, 0.2217], ["Te", "4b", 0.1229, 0.234, 0.7317], ["Se", "2a", 0.1312, 0, 0.2537]], "relaxed_in": "r²SCAN+rVV10", "starting_structure": "a calculated one from the Open Quantum Materials Database", "slab": {"atoms": 32, "thickness_A": 22.1, "surface_cell": {"a": 6.21, "b": 7.65, "gamma": 113.8}}}, "values": {"mean_surface_energy_J_per_m2": null, "ionisation_energy_eV": null, "electron_affinity_eV": null}, "ground_state": {"method": "r²SCAN+rVV10", "program": "dft", "energy_above_hull_meV_per_atom": 27, "magnetic_order": "none"}, "notes_on_the_results": {"notes": ["More than 3.5 Å below the face, neighbouring atoms move 0.5 Å against each other as the slab relaxes, so it may no longer be a piece of this crystal. So its figures are unreliable, and none is given as a value."], "on_the_method": {"known_error": "None applies, since it gives no value."}}, "run_times": {"this_property": ["The learned potential PET-OMat, first guess at the structure, which DFT may not use (8 atoms): 13 s on 4 vCPUs (AMD EPYC).", "The learned potential PET-OMat, screening and relaxations of candidate slabs, 4 runs (at most 128 atoms): from 46 s (1 face) to 5.8 min (13 faces) on 16 vCPUs (AMD EPYC), summing to 8.8 min.", "r²SCAN+rVV10 single point, 30 runs: from 22 s (24 atoms, 9 k-points, cell with vacuum) to 6.4 min (64 atoms, 40 k-points, cell with vacuum) on 16 vCPUs (AMD EPYC), summing to 65 min.", "r²SCAN+rVV10 single point, 3 runs (8 atoms): from 24 s (150 k-points) to 30 s (140 k-points) on 4 vCPUs (AMD EPYC), summing to 79 s.", "r²SCAN+rVV10 relaxation in a fixed cell, 11 runs (cell with vacuum): from 55 s (24 atoms, 9 k-points, 7 steps) to 6.5 min (64 atoms, 8 k-points, 14 steps) on 16 vCPUs (AMD EPYC), summing to 30 min.", "r²SCAN+rVV10 single point with band energies, 3 runs (cell with vacuum): from 92 s (32 atoms, 20 k-points, bands at 20 k-points) to 4.6 min (64 atoms, 12 k-points, bands at 17 k-points) on 16 vCPUs (AMD EPYC), summing to 10 min.", "r²SCAN+rVV10 single point with band energies (8 atoms, 75 k-points, bands at 1 k-point): 15 s on 4 vCPUs (AMD EPYC).", "HSE06 single point with band energies, 2 runs (8 atoms, 75 k-points): 58 s (bands at 3 k-points) and 58 s (bands at 5 k-points) on 16 vCPUs (AMD EPYC).", "HSE06 single point, 2 runs: 3.2 min (8 atoms, 75 k-points) and 16 min (24 atoms, 9 k-points, cell with vacuum) on 16 vCPUs.", "Together these used 36 vCPU-hours.", "These runs were for 7 cuts of its faces together."]}}